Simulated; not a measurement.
{"formula": "Ni5Al", "space_group": "Cmmm", "property": "magnetocrystalline anisotropy and orbital moments", "method": {"name": "r²SCAN with spin–orbit coupling, in the projected form, by second variation, summed by tetrahedra", "program": "dft", "known_error": "On 20 ferromagnetic metals in our tests, given their measured structures and orders, it had the measured easy direction for 16 and the anisotropy constant within a factor of two for 10, but another order can reverse its sign. r²SCAN has no unique form for spins that can tilt. On 60 random magnets with small cells, in the DFT code but with smearing, older PAW data and coarser k-meshes, the spin–orbit part in its multicollinear form, which we trust less, differed from the projected form's by a median of 21%, and had the other sign for 6. In the projected form, second variation came within 10% of self-consistent runs for 56 of the 58 of those that had both."}, "notes": ["The anisotropy is for 0 K, and includes the dipolar energy. We haven't tested the orbital moments against measurements.", "An element's sites are numbered as they come in the structure.", "The remaining notes are on the crystal's structure and ground state.", "r²SCAN can give a metal moments that are too large, or that the real one lacks, and can choose the wrong order."], "caution": "Some of these results are doubtful; see the notes after them.", "values": {"anisotropy_constant_MJ_per_m3": 0.017, "anisotropy_energy_meV_per_magnetic_atom": 0.0014, "easy_axis": "c", "hard_axis": "a", "direction_is_clear_of_the_k_point_error": false, "spin_magnetisation_T": 0.4, "orbital_moments_μB": {"spins along c": {"Ni1": 0.022, "Ni2": 0.027, "Ni3": 0.036}, "spins along b": {"Ni1": 0.018, "Ni2": 0.033, "Ni3": 0.038}}}, "structure": {"cell": {"a": 3.527, "b": 10.493, "c": 3.506}, "sites": [["Ni", "2a", 0, 0, 0], ["Ni", "4i", 0, 0.3309, 0], ["Ni", "4j", 0, 0.1672, 0.5], ["Al", "2c", 0.5, 0, 0.5]], "relaxed_in": "r²SCAN", "starting_structure": "a calculated one from the Alexandria database"}, "ground_state": {"method": "r²SCAN", "program": "dft", "energy_above_hull_meV_per_atom": 17, "magnetic_order": "ferromagnetic"}, "notes_on_the_results": {"notes": ["Spin–orbit coupling is added to the collinear state by second variation. In r²SCAN the spin moments within atomic spheres are Ni1 0.47, Ni2 0.49, Ni3 0.56, Al −0.04 μB.", "The easiest direction comes out as c. Spins along b cost 0.0014 meV per magnetic atom more, and along a, the hardest, 0.0413. The barrier between the first two is K = 0.017 MJ/m³, to within about 0.021 from the k-points and how they are summed. K is too near its error, so which direction is easier isn't settled.", "In meV per magnetic atom, the energy along b less that along c is made of +0.0003 from spin–orbit coupling in second variation with smearing, +0.0007 from removing the smearing and +0.0004 from the dipolar fields between the atoms (without a sample's shape). Half the change in each element's spin–orbit energy is Ni −0.0010, Al +0.0001. That splits what two elements cause together equally between them, and would add up to the first part if second order were exact. Here the shares add up to −0.0009, which is far from it, so they are at best a rough guide to which element causes the anisotropy.", "Orbital moments are means over a site's atoms, projected on orthogonalised (Löwdin) atomic orbitals, in second variation, and positive where parallel to the atom's spin.", "The anisotropy field 2|K|/M would be 0.107 T and the hardness 0.36, but no field, magnetic hardness or energy product is given as a value, since K's sign isn't settled.", "The dipolar part is summed over the spin density of the run without spin–orbit coupling. It leaves out each atom's field on itself, taking an atom to be all the points that lie nearest to it.", "In its projected form, r²SCAN sees the spin density only along the direction that is being tested, so a tilt of the spins away from that direction has no exchange field.", "The finest k-mesh has 5,184 points. The directions' energies are summed on it by tetrahedra, which have no smearing but converge more slowly with the k-mesh. The density, the spin and orbital moments and the elements' shares have a Gaussian smearing of 0.1 eV. The PAW data and the cutoff, of 528 eV, are the defaults of the DFT code.", "The remaining notes are on the crystal's structure and ground state.", "Learned potentials relaxed some other structures of this formula and put them higher, and DFT didn't calculate them, so one may still be lower."]}, "run_times": {"this_property": ["r²SCAN single point (6 atoms, 648 k-points, spin-polarised): 38 s on 4 vCPUs (Intel Xeon).", "NumPy and SciPy, dipolar sum over the spin density: 4 s on 4 vCPUs (Intel Xeon).", "r²SCAN single point with force-theorem magnetic anisotropy, continued from the converged state (6 atoms, 648 k-points, 5,184-point k-mesh for the non-self-consistent bands, spin-polarised): 4.6 min on 4 vCPUs (Intel Xeon).", "Together these used 21 vCPU-minutes."]}}